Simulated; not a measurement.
{"formula": "Ba3Sr6Pt", "space_group": "R-3m", "property": "Bader charges", "method": {"name": "r²SCAN, with Bader's analysis of the density", "program": "our DFT code", "known_error": "In our tests on over 100 crystals, our DFT code's and VASP's mean charges of an element differed by 0.01 e in the median, and by about 0.3 e at most, in perchlorates, where our DFT code's match a calculation with all the electrons."}, "notes": ["Sites are numbered by element in the order of the structure's list, and are given only where an element's atoms differ by 0.05 e or more.", "A Bader charge is not an oxidation state: in a salt it's usually smaller, and in an alloy it also counts how the atoms share the space.", "Our own script averages the atoms' charges, and gives any maximum of the density on a bond between two like atoms of a non-metal or metalloid to those atoms.", "Electrons between the atoms, as in an electride, count as an atom's unless the density has a maximum there.", "The values leave out spin–orbit coupling.", "The remaining notes are on the crystal's structure and ground state.", "r²SCAN can give a metal moments that are too large, or that the real one lacks, and can choose the wrong order."], "structure": {"cell": {"a": 13.212, "c": 21.824}, "sites": [["Ba", "18h", 0.1126, 0.8874, 0.2479], ["Sr", "18h", 0.1057, 0.8943, 0.5806], ["Sr", "18h", 0.1075, 0.8925, 0.9217], ["Pt", "3a", 0, 0, 0], ["Pt", "3b", 0, 0, 0.5]], "relaxed_in": "r²SCAN", "starting_structure": "a calculated one from the Alexandria database"}, "values": {"mean_charges_e": {"Ba": 0.07, "Sr": 0.48, "Pt": -3.1}, "charges_of_unlike_sites_e": {"Pt1": -2.93, "Pt2": -3.27}, "mean_basin_volumes_Å3": {"Ba": 64.7, "Sr": 47.9, "Pt": 68.2}}, "ground_state": {"method": "r²SCAN", "program": "our DFT code", "energy_above_hull_meV_per_atom": 2, "magnetic_order": "ferromagnetic"}, "run_times": {"this_property": ["Our DFT code, r²SCAN single point with Bader charges (20 atoms, 108 k-points, spin-polarised): 31 min on 16 vCPUs (AMD EPYC)."]}}